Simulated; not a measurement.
{"formula": "LaAuSn", "space_group": "F-43m", "property": "lattice thermal conductivity", "of": {"temperature_K": 300}, "method": {"name": "the phonons' Boltzmann equation with three-phonon, four-phonon and isotope scattering, and wave-like tunnelling between branches, on forces from r²SCAN", "program": "The DFT code, phono3py 4.13 and FourPhonon 1.3, with our own scripts for the force constants", "known_error": "In our test of r²SCAN near 300 K on 44 crystals that are bonded in three dimensions, it lay typically 13% above single crystals' measured values and 50% above polycrystals', and one in ten was off by a factor of 2."}, "notes": ["The crystal is taken as perfectly ordered, and any mixing of its elements on one kind of site, as in a solid solution, would usually lower the conductivity, and greatly if their masses differ widely.", "The conductivity is a mean over directions, for the perfect lattice as it is at 0 K, whether or not that survives to this temperature.", "The force constants were fitted to the forces in 78 randomly displaced supercells, without the long-range forces of Born charges, for which the crystal's gap in r²SCAN is too narrow.", "The strongest bonds set the cubic forces' share, which says little of a loosely held atom.", "The carriers' medians are weighted by the heat that each mode carries, and that of the free path needn't be the product of the other two. These medians follow whichever modes still carry the heat, so more scattering can raise them.", "Branches are counted from the lowest at each wavevector.", "The phonons' mesh has 4,913 wavevectors, and a listed mode's share of the heat is that of all its equivalent wavevectors together. The modes nearest Γ also stand for the longer waves that the mesh misses, so their shares, and those of the lowest frequencies, depend on the mesh.", "Tunnelling between branches is in the conductivity, and is left out of the shares of the heat and of the medians.", "Wavevectors q are in the reciprocal axes of the conventional cell.", "The values leave out spin–orbit coupling.", "The remaining notes are on the crystal's structure and ground state.", "The ground state's two gaps alone don't show whether spin–orbit coupling has inverted the bands.", "In an intermetallic compound, boride, carbide or silicide of a transition metal, the gap in r²SCAN can be too wide as well as too narrow.", "With spin–orbit coupling a gap in r²SCAN is usually too narrow, unless the bands are inverted, so it needn't be nearer the real one than the gap without."], "structure": {"cell": {"a": 6.967}, "sites": [["La", "4a", 0, 0, 0], ["Au", "4c", 0.25, 0.25, 0.25], ["Sn", "4b", 0.5, 0.5, 0.5]], "relaxed_in": "r²SCAN", "starting_structure": "a calculated one from the Open Quantum Materials Database"}, "values": {"conductivity_W_per_m_K": 2.4, "isotopically_pure_conductivity_W_per_m_K": 2.4, "conductivity_in_100_nm_grains_W_per_m_K": 1.4, "frequency_below_which_heat_is_carried_in_100_nm_grains_cm-1": {"50%": 43, "90%": 132}, "percent_of_heat_by_the_lowest_three_branches_in_100_nm_grains": 71, "lattice_thermal_diffusivity_mm2_per_s": 1.7, "isochoric_heat_capacity_MJ_per_m3_K": 1.44, "heat_carriers": {"median_free_path_nm": 62, "median_speed_km_per_s": 1.8, "median_lifetime_ps": 21, "percent_of_heat_capacity_that_carries_half_the_heat": 0.48}, "frequency_below_which_heat_is_carried_cm-1": {"50%": 25, "90%": 107}, "percent_of_heat_by_frequency_cm-1": {"0 to 20": 37, "20 to 40": 29, "40 to 60": 14, "60 to 80": 4, "80 to 100": 3, "100 to 120": 6, "120 to 140": 6, "over 140": 1}, "percent_of_heat_by_branch": {"1": 20, "2": 27, "3": 37, "4": 3, "5": 2, "6": 3, "7 to 9": 8}, "modes_that_carry_the_most_heat": [{"branch": 3, "at": "q = (1/17, 1/17, 1/17)", "equivalent_wavevectors": 8, "frequency_cm-1": 17, "speed_km_per_s": 3.4, "lifetime_ps": 140, "percent_of_heat": 10.1}, {"branch": 3, "at": "q = (2/17, 0, 0)", "equivalent_wavevectors": 6, "frequency_cm-1": 21, "speed_km_per_s": 3.6, "lifetime_ps": 150, "percent_of_heat": 8.2}, {"branch": 1, "at": "q = (1/17, 1/17, 1/17)", "equivalent_wavevectors": 8, "frequency_cm-1": 9, "speed_km_per_s": 1.9, "lifetime_ps": 200, "percent_of_heat": 4.3}, {"branch": 2, "at": "q = (1/17, 1/17, 1/17)", "equivalent_wavevectors": 8, "frequency_cm-1": 9, "speed_km_per_s": 1.9, "lifetime_ps": 200, "percent_of_heat": 4.3}, {"branch": 2, "at": "q = (2/17, 2/17, 0)", "equivalent_wavevectors": 12, "frequency_cm-1": 16, "speed_km_per_s": 1.9, "lifetime_ps": 150, "percent_of_heat": 3.9}, {"branch": 2, "at": "q = (3/17, 1/17, 1/17)", "equivalent_wavevectors": 24, "frequency_cm-1": 17, "speed_km_per_s": 1.8, "lifetime_ps": 83, "percent_of_heat": 3.5}, {"branch": 3, "at": "q = (3/17, 1/17, 1/17)", "equivalent_wavevectors": 24, "frequency_cm-1": 33, "speed_km_per_s": 3.3, "lifetime_ps": 19, "percent_of_heat": 2.7}, {"branch": 1, "at": "q = (3/17, 1/17, 1/17)", "equivalent_wavevectors": 24, "frequency_cm-1": 16, "speed_km_per_s": 1.6, "lifetime_ps": 76, "percent_of_heat": 2.7}], "heat_capacity_weighted_anharmonic_linewidth_percent_of_frequency": 2.4, "cubic_forces_at_classical_thermal_displacements_percent_of_harmonic": 17, "four_phonon_percent_of_heat_carrying_phonons_scattering": 14, "tunnelling_percent_of_conductivity": 2}, "ground_state": {"method": "r²SCAN", "program": "dft", "energy_above_hull_meV_per_atom": 0, "magnetic_order": "none"}, "notes_on_the_results": {"notes": ["The conductivity would be 17% higher without four-phonon scattering, and 3% lower in the relaxation-time approximation.", "Our own correction for the longest sound waves, which phono3py's mesh samples poorly, gives 14% of the conductivity.", "The grains' walls are taken to scatter every phonon. The conductivity in grains includes 0.05 W/(m K) of tunnelling, which was calculated again with the walls' scattering added to the modes' widths.", "By the fitted force constants, the lowest optical mode at Γ is 104 cm⁻¹, with 52% of its kinetic energy on Au and 42% on Sn; and the lowest mode of the waves that double the cell, at X, is 49 cm⁻¹, moving the atoms mostly across the wavevector, with 76% of its kinetic energy on Au and 23% on La. A mode can be low because its atoms are heavy, so these shares needn't show which atom is held most loosely.", "A separate calculation of its harmonic spectrum, by frozen waves, found no imaginary mode at its own wavevectors."]}, "run_times": {"this_property": ["Drawing of randomly displaced supercells: 1 s on 4 vCPUs (Intel Xeon).", "r²SCAN single point, 76 runs: from 12 s (24 atoms, 3×3×3 k-mesh) to 53 s (30 atoms, 4×4×4 k-mesh) on 16 vCPUs (AMD EPYC), summing to 28 min.", "r²SCAN single point, 6 runs (18 atoms): from 29 s (3×3×3 k-mesh) to 33 s (30 k-points) on 4 vCPUs (AMD EPYC), summing to 3.1 min.", "phono3py and FourPhonon, phonon Boltzmann transport with three-phonon scattering and randomly sampled four-phonon processes, after a fit of force constants to given forces (3 atoms, 4,913 three-phonon q-points): 88 s on 16 vCPUs (AMD EPYC).", "Together these used 8.2 vCPU-hours."]}}